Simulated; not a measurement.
{"case": "P in place of Ge or Si at the interface of NiSi₀.₅Ge₀.₅(10-1) on Si₀.₅Ge₀.₅(111)", "method": "The results below are calculated by density functional theory, and not measured. Each follows the name of its functional. The learned potential PET-MAD relaxed 367 starting structures. From its lowest and displacements of the best, r²SCAN in our DFT code (PAW, 500 eV, Gaussian smearing of 0.1 eV) relaxed 33 to 0.02 eV/Å on a shifted 3×3 k-mesh, and gave the listed sites' values on 6×5. The slab has a dipole correction. Its two ends are held, at the distance that PET-MAD's relaxation or else the clean cell gave, unless r²SCAN's stress across it was over 0.3 GPa and so reset that. HSE06, also in our DFT code, ran on the whole cell at r²SCAN's structures. Its value is its difference from r²SCAN on 3×3, added to r²SCAN's. Taking that on 2×2 instead moves the energies and shifts that are given by up to 0.01 eV. For 2 of HSE06's sites our DFT code warned that a state with a gap or unpaired electrons might lie lower, which wasn't pursued. Band edges are the bulk crystal's in the same functional, placed in the cell by the potential at its atoms. For the lower density, only each region's lowest site, and any undistorted rival of a distorted one, were relaxed again by r²SCAN in a wider cell, with spin where they had it and values on 3×3. The meshes leave a change of under about 0.03 eV between the densities unresolved. A site has spin only where a moment is given. Nothing has spin–orbit coupling.", "check_against_measurements": "This method failed its check against measurements: r²SCAN missed 14 segregation and partition energies at silicides and germanides by 0.46 eV (root mean square), against 0.28 eV for guessing zero, though nearly all of those rest on one study each and about half weren't at equilibrium. Its shifts at the lowest site missed 22 measured changes in the effective barrier, mostly at unknown densities of dopant, by 0.26 eV, against 0.29 eV for guessing no change, and had the right sign for only 11 of the 15 that were 0.1 eV or more. No measurement tested the segregation energy from the semiconductor's interior, which site is lowest, the barriers themselves, or any value in HSE06 or at the lower density.", "numerical_checks": "In 24 cases at contacts, r²SCAN single points in VASP came within 0.08 eV of our DFT code's for one segregation energy each and any shift, and a finer k-mesh moved those by up to 0.04 eV. A longer search found no lower site for that energy but for a form of Se in Si that only a dense sheet can take. A slab thinner by a fifth moved four dopants' energies at one contact by up to 0.07 eV from the semiconductor's interior and 0.13 eV from the metal's.", "limits": "This is one ordered interface at 0 K, with one dopant atom in each cell. It has no steps, dislocations, vacancies, clusters or second phases, which can dominate a real sample, and nothing tests whether so much of the dopant would dissolve.", "interface": "Calculated figures here are r²SCAN's, unless another method is named. NiSi₀.₅Ge₀.₅ (MnP type, with a = 5.21, b = 3.38 and c = 5.72 Å before straining) is laid with its (10-1) face on Si₀.₅Ge₀.₅(111), and its [1 0 1] direction along the semiconductor's [0 −1 1]. The semiconductor has r²SCAN's own lattice, and the contact is strained to fit it, by +1.4% along that direction and +0.5% across it. That leaves it under a mean tension of 2.2 GPa, which a relaxed film lacks. That stress lowers a dopant's energy inside the contact by about 0.07 eV for each 5 Å³ that it adds, and does the opposite for one that shrinks the crystal. This orientation was picked because it fits a small cell, and needn't be the one in which a real film grows. The SiGe is an ordered stand-in for the random alloy, in which every atom has two Si and two Ge neighbours. The contact's Si and Ge are ordered too. The Si₀.₅Ge₀.₅ ends in a plane of 2 Ge and 2 Si. The next plane has 2 Si and 2 Ge, and the one over it 4 Ni and 2 Ge. At the interface, 2 Si and 1 Ge lie off the contact's own sites, and are counted with it. The bonds from the semiconductor to the contact, up to 1.2 times the sum of the covalent radii, are 2 Ge–Ge of 2.40 to 2.42 Å and 2 Si–Si of 2.38 to 2.44 Å. The slab has 30 Å of the semiconductor under 16 Å of the contact. The contact's far face is held on the strained crystal's sites, and is bare. Hydrogen closes every bond of the semiconductor's far face. The learned potential PET-MAD searched over where each crystal ends and how the two lie, with single atoms of Ni and Si added or removed, and r²SCAN relaxed 10 of its lowest structures. The lowest of those was taken. Short anneals with that potential then found no lower arrangement of the same atoms. The search may have missed a lower structure, and kept only abrupt ones, so any mixing or further reaction of the two crystals is left out. The structure wasn't compared with a measured one.", "definitions": "The segregation energy is that of the cell with P on the lowest site found at the interface, less that with it on the lowest found in one side's interior, both in place of Ge or Si. It is negative where the dopant prefers the interface, which reaches from about 4.6 Å under the boundary to 3.6 Å over it. The boundary is the height at which Si₀.₅Ge₀.₅, below, meets NiSi₀.₅Ge₀.₅. The energies in sites count from that lowest site at the interface. Every cell is neutral and has one dopant, so in an interior too the dopants form a sheet. Its carriers can pass to the other side, 1 to 2 nm away, so that reference isn't a bulk crystal's at a set Fermi level. The shift is the doped cell's barrier for electrons less the clean cell's, from the electrostatic potential at the deep atoms of each side, so that it includes any band bending in the first 1 to 2 nm. The barrier for holes changes by as much the other way. A barrier lies between the Fermi level and a band edge of bulk Si₀.₅Ge₀.₅, and is negative where the Fermi level is in that band. P was also tried in place of Ni or as an interstitial, with DFT only where the potential put that near the lowest. Sites that replace different atoms are compared at the chemical potentials that the crystals Si, Ge and Ni₂SiGe set.", "warnings": ["Some of these results are doubtful; see the notes after them."], "dopant_density_in_1e14_per_cm2": 1.88, "segregation_energy_eV": {"from the interior of Si₀.₅Ge₀.₅": {"r2SCAN": -1.41, "HSE06": -1.48}, "from the interior of NiSi₀.₅Ge₀.₅": {"r2SCAN": -0.62, "HSE06": -0.73}}, "electron_barrier_shift_eV": {"r2SCAN": 0.05, "HSE06": 0.06}, "lowest_site_at_the_interface": {"relaxed_in": "r2SCAN", "place": "the first atomic layer of NiSi₀.₅Ge₀.₅", "sort": "in place of Ge", "height_over_the_boundary_A": 0.9, "neighbours": "1 Ni at 2.16 Å, 2 Ge at 2.32 to 2.38 Å and 1 Si at 2.33 Å", "replaces_atom": 88, "moved_off_that_site_A": 0.5, "largest_move_of_another_atom_A": 0.8}, "partition_energy_eV": {"inside NiSi₀.₅Ge₀.₅ less inside Si₀.₅Ge₀.₅": {"r2SCAN": -0.8, "HSE06": -0.75}}, "barriers_eV": {"r2SCAN": {"clean": {"for electrons": 0.35, "for holes": 0.25}, "doped": {"for electrons": 0.4, "for holes": 0.2}}, "HSE06": {"clean": {"for electrons": 0.48, "for holes": 0.44}, "doped": {"for electrons": 0.54, "for holes": 0.38}}}, "at_a_lower_density_in_r2SCAN": {"dopant_density_in_1e14_per_cm2": 0.94, "segregation_energy_eV": {"from the interior of Si₀.₅Ge₀.₅": -1.39, "from the interior of NiSi₀.₅Ge₀.₅": -0.69}, "electron_barrier_shift_eV": 0.01, "neighbours_at_the_interface": "1 Ni at 2.17 Å, 2 Ge at 2.32 to 2.39 Å and 1 Si at 2.32 Å"}, "sites": [{"relaxed_in": "r2SCAN", "place": "the interior of Si₀.₅Ge₀.₅", "sort": "in place of Si", "height_over_the_boundary_A": -14.8, "neighbours": "2 Si at 2.33 Å and 2 Ge at 2.43 Å", "replaces_atom": 37, "counts_as_the_interface": false, "energy_eV": {"r2SCAN": 1.48}, "raises_the_upper_ends_levels_against_the_lowers_by_eV": {"r2SCAN": 0.44}}, {"relaxed_in": "r2SCAN", "place": "the interior of Si₀.₅Ge₀.₅", "sort": "in place of Ge", "height_over_the_boundary_A": -14.0, "neighbours": "2 Si at 2.36 Å and 2 Ge at 2.42 to 2.43 Å", "replaces_atom": 38, "counts_as_the_interface": false, "energy_eV": {"r2SCAN": 1.41, "HSE06": 1.48}, "raises_the_upper_ends_levels_against_the_lowers_by_eV": {"r2SCAN": 0.41}}, {"relaxed_in": "r2SCAN", "place": "the sixth atomic layer of Si₀.₅Ge₀.₅", "sort": "in place of Ge", "height_over_the_boundary_A": -8.3, "neighbours": "2 Si at 2.36 Å and 2 Ge at 2.41 to 2.44 Å", "replaces_atom": 71, "counts_as_the_interface": false, "energy_eV": {"r2SCAN": 1.37}, "raises_the_upper_ends_levels_against_the_lowers_by_eV": {"r2SCAN": 0.38}}, {"relaxed_in": "r2SCAN", "place": "the third atomic layer of Si₀.₅Ge₀.₅", "sort": "in place of Si", "height_over_the_boundary_A": -4.4, "neighbours": "2 Si at 2.32 to 2.34 Å and 2 Ge at 2.41 to 2.42 Å", "replaces_atom": 76, "counts_as_the_interface": true, "energy_eV": {"r2SCAN": 1.22, "HSE06": 1.25}, "electron_barrier_shift_eV": {"r2SCAN": -0.38, "HSE06": -0.5}}, {"relaxed_in": "r2SCAN", "place": "the first atomic layer of Si₀.₅Ge₀.₅", "sort": "in place of Ge", "height_over_the_boundary_A": -1.3, "neighbours": "2 Si at 2.32 to 2.36 Å and 2 Ge at 2.40 to 2.45 Å", "replaces_atom": 84, "largest_move_of_another_atom_A": 0.7, "counts_as_the_interface": true, "energy_eV": {"r2SCAN": 0.87}, "electron_barrier_shift_eV": {"r2SCAN": -0.16}}, {"relaxed_in": "r2SCAN", "place": "the first atomic layer of NiSi₀.₅Ge₀.₅", "sort": "in place of Ge", "height_over_the_boundary_A": 0.9, "neighbours": "1 Ni at 2.16 Å, 2 Ge at 2.32 to 2.38 Å and 1 Si at 2.33 Å", "replaces_atom": 88, "moved_off_that_site_A": 0.5, "largest_move_of_another_atom_A": 0.8, "counts_as_the_interface": true, "energy_eV": {"r2SCAN": 0.0, "HSE06": 0.0}, "electron_barrier_shift_eV": {"r2SCAN": 0.05, "HSE06": 0.06}}, {"relaxed_in": "r2SCAN", "place": "the first atomic layer of NiSi₀.₅Ge₀.₅", "sort": "in place of Ge", "height_over_the_boundary_A": 0.9, "neighbours": "1 Ni at 2.14 Å and 2 Ge at 2.30 to 2.33 Å", "replaces_atom": 88, "counts_as_the_interface": true, "energy_eV": {"r2SCAN": 0.29}, "electron_barrier_shift_eV": {"r2SCAN": 0.11}}, {"relaxed_in": "r2SCAN", "place": "the first atomic layer of NiSi₀.₅Ge₀.₅", "sort": "in place of Ge", "height_over_the_boundary_A": 0.9, "neighbours": "1 Ni at 2.15 Å and 2 Ge at 2.30 to 2.34 Å", "replaces_atom": 88, "counts_as_the_interface": true, "energy_eV": {"r2SCAN": 0.27}, "electron_barrier_shift_eV": {"r2SCAN": 0.1}}, {"relaxed_in": "r2SCAN", "place": "the first atomic layer of NiSi₀.₅Ge₀.₅", "sort": "in place of Ge", "height_over_the_boundary_A": 1.1, "neighbours": "2 Ni at 2.27 to 2.28 Å and 2 Ge at 2.33 to 2.35 Å", "replaces_atom": 82, "counts_as_the_interface": true, "energy_eV": {"r2SCAN": 0.48}, "electron_barrier_shift_eV": {"r2SCAN": -0.14}}, {"relaxed_in": "r2SCAN", "place": "the interior of NiSi₀.₅Ge₀.₅", "sort": "in place of Ge", "height_over_the_boundary_A": 8.6, "neighbours": "6 Ni at 2.22 to 2.47 Å", "replaces_atom": 117, "counts_as_the_interface": false, "energy_eV": {"r2SCAN": 0.66}}, {"relaxed_in": "r2SCAN", "place": "the interior of NiSi₀.₅Ge₀.₅", "sort": "in place of Ge", "height_over_the_boundary_A": 8.6, "neighbours": "6 Ni at 2.22 to 2.39 Å", "replaces_atom": 136, "counts_as_the_interface": false, "energy_eV": {"r2SCAN": 0.62, "HSE06": 0.73}}], "change_in_an_electrons_potential_energy": {"about": "In r²SCAN, with the dopant on that lowest site: the median over the other atoms in slices of 4 Å, against the deep atoms of Si₀.₅Ge₀.₅.", "height_over_the_boundary_A": [-30, -26, -22, -18, -14, -10, -6, -2, 2, 6, 10, 14, 16], "eV": [0.0, 0.0, 0.0, 0.0, 0.0, 0.0, 0.0, 0.01, 0.05, -0.02, -0.04, -0.05, -0.05]}, "structures": {"about": "Cartesian positions in Å, both relaxed in r²SCAN. The doped one has the lowest site at the interface, and began with the dopant displaced on a site that was already among the lowest. Atoms count from 1.", "cell": [[0.0, 6.7959, 0.0], [-7.8472, 0.0, 0.0], [0.0, 0.0, 61.7188]], "boundary_z": 38.8, "held_atoms": [1, 2, 3, 4, 13, 14, 15, 16, 25, 26, 27, 28, 126, 127, 128, 129, 130, 131, 132, 133, 145, 146, 147, 148, 149, 150, 151, 152], "clean": ["Si -3.906 2.321 8.062", "Ge -1.944 1.154 8.769", "Ge -1.944 5.625 8.037", "Si -3.906 4.532 8.863", "Si -3.904 4.570 11.219", "Ge -1.942 3.422 11.992", "Ge -1.942 1.106 11.210", "Si -3.903 6.789 12.037", "Si -3.902 0.033 14.403", "Ge -1.940 5.692 15.195", "Ge -1.940 3.374 14.430", "Si -3.901 2.250 15.237", "Si -7.829 2.321 8.062", "Ge -5.868 1.154 8.769", "Ge -5.868 5.625 8.037", "Si -7.829 4.532 8.863", "Si -7.827 4.570 11.219", "Ge -5.865 3.422 11.992", "Ge -5.865 1.106 11.210", "Si -7.827 6.789 12.037", "Si -7.825 0.033 14.403", "Ge -5.863 5.692 15.195", "Ge -5.864 3.374 14.430", "Si -7.825 2.250 15.237", "H -3.906 2.386 6.569", "H -1.944 5.560 6.500", "H -7.829 2.386 6.569", "H -5.867 5.560 6.500", "Si -3.900 2.293 17.605", "Ge -1.938 1.160 18.400", "Ge -1.938 5.640 17.634", "Si -3.900 4.512 18.438", "Si -3.898 4.554 20.808", "Ge -1.935 3.423 21.605", "Ge -1.936 1.108 20.837", "Si -3.897 6.775 21.639", "Si -3.896 0.022 24.008", "Ge -1.933 5.687 24.804", "Ge -1.933 3.370 24.044", "Si -3.894 2.240 24.847", "Si -3.891 2.283 27.218", "Ge -1.930 1.147 28.023", "Ge -1.931 5.635 27.240", "Si -3.897 4.510 28.033", "Si -3.898 4.558 30.398", "Ge -1.944 3.420 31.182", "Ge -1.926 1.091 30.467", "Si -3.894 6.763 31.275", "Si -3.888 0.005 33.658", "Ge -1.907 5.667 34.411", "Ge -1.955 3.369 33.606", "Si -3.898 2.238 34.457", "Si -7.823 2.293 17.605", "Ge -5.861 1.160 18.401", "Ge -5.861 5.640 17.634", "Si -7.823 4.512 18.437", "Si -7.821 4.554 20.807", "Ge -5.859 3.422 21.607", "Ge -5.859 1.108 20.838", "Si -7.821 6.775 21.637", "Si -7.820 0.023 24.006", "Ge -5.859 5.688 24.803", "Ge -5.857 3.370 24.046", "Si -7.819 2.240 24.847", "Si -7.817 2.281 27.219", "Ge -5.852 1.153 28.017", "Ge -5.859 5.638 27.238", "Si -7.817 4.505 28.041", "Si -7.816 4.548 30.409", "Ge -5.849 3.424 31.203", "Ge -5.847 1.101 30.457", "Si -7.800 6.758 31.264", "Si -7.788 0.004 33.639", "Ge -5.835 5.655 34.498", "Ge -5.850 3.370 33.639", "Si 0.010 2.257 34.374", "Si -3.887 2.290 36.835", "Ge -1.939 1.128 37.555", "Ge -1.864 5.598 36.844", "Si -3.779 4.477 37.743", "Si -3.250 4.398 40.062", "Ge -1.366 1.008 39.908", "Si -0.017 2.304 36.712", "Ge -5.905 1.178 37.484", "Ge -5.824 5.570 36.982", "Si -7.809 4.441 37.780", "Si -0.032 4.397 40.213", "Ge -6.777 1.083 39.715", "Ni -7.041 1.016 43.625", "Ni -2.861 2.677 43.672", "Ni -1.629 2.956 41.282", "Ni -5.666 0.993 41.605", "Si -1.393 1.013 42.777", "Ge -4.016 2.609 41.501", "Si -7.208 2.757 42.037", "Ge -4.613 1.006 43.746", "Ni -5.162 2.776 45.259", "Ni -1.363 1.008 45.104", "Si -4.884 1.009 46.758", "Ge -7.519 2.696 45.303", "Si -2.892 2.709 45.951", "Ni -6.908 4.399 43.721", "Ni -2.855 6.140 43.669", "Ni -1.629 5.855 41.274", "Ni -5.728 4.419 41.356", "Si -1.311 4.407 43.018", "Ge -4.003 6.200 41.497", "Si -7.222 6.054 42.050", "Ge -4.546 4.410 43.537", "Ni -5.162 6.037 45.263", "Ni -1.386 4.408 45.219", "Si -4.858 4.407 46.818", "Ge -7.516 6.117 45.295", "Si -2.891 6.105 45.949", "Ni -2.613 1.008 47.487", "Ni -6.414 2.699 47.554", "Ge -0.268 1.008 47.418", "Ni -6.165 1.009 51.337", "Ni -2.096 2.706 51.377", "Ni -0.865 2.705 49.052", "Ni -4.913 1.009 49.025", "Si -0.564 1.009 50.609", "Ge -3.216 2.701 49.153", "Si -6.453 2.704 49.809", "Ge -3.811 1.009 51.281", "Ni -1.909 1.009 55.179", "Ni -5.703 2.708 55.219", "Ni -4.457 2.708 52.899", "Ni -0.663 1.009 52.860", "Si -4.171 1.009 54.442", "Ge -6.812 2.708 52.979", "Si -2.195 2.708 53.636", "Ge -7.401 1.009 55.099", "Ni -2.597 4.407 47.527", "Ni -6.414 6.115 47.555", "Ge -0.247 4.408 47.432", "Ni -6.166 4.407 51.332", "Ni -2.096 6.108 51.377", "Ni -0.865 6.108 49.052", "Ni -4.912 4.407 49.046", "Si -0.570 4.407 50.609", "Ge -3.217 6.112 49.153", "Si -6.453 6.110 49.809", "Ge -3.807 4.407 51.290", "Ni -1.909 4.407 55.179", "Ni -5.703 6.106 55.219", "Ni -4.457 6.106 52.899", "Ni -0.663 4.407 52.860", "Si -4.171 4.407 54.442", "Ge -6.812 6.106 52.979", "Si -2.195 6.106 53.636", "Ge -7.401 4.407 55.099"], "doped": ["Si -3.906 2.321 8.124", "Ge -1.944 1.154 8.831", "Ge -1.944 5.625 8.099", "Si -3.906 4.532 8.924", "Si -3.893 4.557 11.278", "Ge -1.930 3.407 12.048", "Ge -1.930 1.093 11.269", "Si -3.891 6.774 12.093", "Si -3.881 0.007 14.458", "Ge -1.917 5.664 15.246", "Ge -1.918 3.348 14.484", "Si -3.879 2.222 15.289", "Si -7.829 2.321 8.124", "Ge -5.868 1.154 8.831", "Ge -5.868 5.625 8.099", "Si -7.829 4.532 8.924", "Si -7.817 4.557 11.278", "Ge -5.854 3.407 12.049", "Ge -5.854 1.093 11.269", "Si -7.814 6.774 12.093", "Si -7.804 0.007 14.458", "Ge -5.841 5.664 15.246", "Ge -5.842 3.348 14.484", "Si -7.802 2.222 15.289", "H -3.906 2.386 6.631", "H -1.944 5.560 6.562", "H -7.829 2.386 6.631", "H -5.867 5.560 6.562", "Si -3.868 2.254 17.654", "Ge -1.905 1.120 18.447", "Ge -1.905 5.601 17.683", "Si -3.866 4.472 18.484", "Si -3.855 4.503 20.852", "Ge -1.892 3.370 21.647", "Ge -1.893 1.057 20.882", "Si -3.853 6.722 21.681", "Si -3.843 -0.042 24.048", "Ge -1.878 5.622 24.841", "Ge -1.879 3.307 24.083", "Si -3.838 2.175 24.883", "Si -3.826 2.207 27.252", "Ge -1.865 1.070 28.056", "Ge -1.866 5.559 27.275", "Si -3.831 4.434 28.064", "Si -3.825 4.473 30.426", "Ge -1.877 3.330 31.216", "Ge -1.850 1.003 30.497", "Si -3.816 6.677 31.303", "Si -3.801 -0.091 33.685", "Ge -1.821 5.568 34.436", "Ge -1.886 3.267 33.642", "Si -3.823 2.132 34.516", "Si -7.792 2.254 17.654", "Ge -5.828 1.120 18.448", "Ge -5.829 5.602 17.683", "Si -7.789 4.471 18.484", "Si -7.778 4.503 20.851", "Ge -5.815 3.370 21.649", "Ge -5.816 1.057 20.883", "Si -7.777 6.722 21.678", "Si -7.767 -0.042 24.044", "Ge -5.805 5.623 24.841", "Ge -5.803 3.307 24.086", "Si -7.764 2.173 24.881", "Si -7.753 2.203 27.250", "Ge -5.786 1.076 28.050", "Ge -5.796 5.561 27.275", "Si -7.752 4.422 28.071", "Si -7.744 4.449 30.437", "Ge -5.770 3.337 31.235", "Ge -5.771 1.015 30.488", "Si -7.722 6.657 31.277", "Si -7.698 -0.118 33.642", "Ge -5.739 5.562 34.535", "Ge -5.760 3.276 33.670", "Si 0.095 2.134 34.337", "Si -3.830 2.178 36.911", "Ge -1.840 1.039 37.578", "Ge -1.791 5.504 36.871", "Si -3.684 4.375 37.802", "Si -2.995 4.390 40.093", "Ge -1.177 0.944 39.923", "Si 0.062 2.175 36.649", "Ge -5.876 1.055 37.555", "Ge -5.718 5.468 37.025", "Si -7.718 4.301 37.685", "Si 0.400 3.632 39.962", "P -6.707 1.443 39.683", "Ni -7.017 0.966 43.655", "Ni -2.859 2.696 43.675", "Ni -1.543 2.923 41.293", "Ni -5.711 0.996 41.550", "Si -1.394 1.032 42.815", "Ge -4.003 2.641 41.485", "Si -7.190 2.789 42.245", "Ge -4.609 1.020 43.687", "Ni -5.173 2.761 45.262", "Ni -1.377 1.042 45.130", "Si -4.892 1.017 46.769", "Ge -7.521 2.712 45.303", "Si -2.907 2.717 45.956", "Ni -6.902 4.476 43.773", "Ni -2.877 6.152 43.709", "Ni -1.687 5.986 41.387", "Ni -5.737 4.450 41.400", "Si -1.313 4.442 43.005", "Ge -4.034 6.180 41.485", "Si -7.278 6.047 41.999", "Ge -4.546 4.419 43.553", "Ni -5.171 6.073 45.250", "Ni -1.399 4.412 45.224", "Si -4.876 4.418 46.803", "Ge -7.543 6.136 45.339", "Si -2.905 6.123 45.965", "Ni -2.623 1.021 47.505", "Ni -6.422 2.712 47.561", "Ge -0.278 1.019 47.431", "Ni -6.169 1.011 51.337", "Ni -2.101 2.710 51.379", "Ni -0.872 2.714 49.058", "Ni -4.923 1.015 49.031", "Si -0.570 1.015 50.613", "Ge -3.226 2.711 49.160", "Si -6.457 2.711 49.815", "Ge -3.815 1.012 51.287", "Ni -1.909 1.009 55.179", "Ni -5.703 2.708 55.219", "Ni -4.457 2.708 52.899", "Ni -0.663 1.009 52.860", "Si -4.171 1.009 54.442", "Ge -6.812 2.708 52.979", "Si -2.195 2.708 53.637", "Ge -7.401 1.009 55.100", "Ni -2.615 4.418 47.528", "Ni -6.422 6.120 47.560", "Ge -0.263 4.416 47.438", "Ni -6.166 4.411 51.335", "Ni -2.103 6.111 51.379", "Ni -0.876 6.113 49.063", "Ni -4.920 4.413 49.039", "Si -0.572 4.412 50.613", "Ge -3.227 6.118 49.158", "Si -6.460 6.111 49.814", "Ge -3.811 4.410 51.293", "Ni -1.909 4.407 55.179", "Ni -5.703 6.106 55.219", "Ni -4.457 6.106 52.899", "Ni -0.663 4.407 52.860", "Si -4.171 4.407 54.442", "Ge -6.812 6.106 52.979", "Si -2.195 6.106 53.637", "Ge -7.401 4.407 55.100"]}, "notes_on_the_results": {"warnings": ["On some of the other sites r²SCAN's Fermi level reaches a band edge, which limits their shifts.", "At the interface, the lowest site is a distorted one only at the higher density, and the lower density's values take an undistorted one."]}, "run_times": ["r²SCAN relaxation in our DFT code, 36 runs (152 to 153 atoms): 336 to 769 s each on 16 vCPUs (AMD EPYC).", "search of the dopant's sites with the learned potential PET-MAD (152 atoms): 666 s on 16 vCPUs (Intel Xeon).", "r²SCAN single point in our DFT code, 29 runs (2 to 152 atoms): 5 to 573 s each on 16 vCPUs (AMD EPYC).", "HSE06 single point in our DFT code, 5 runs (152 atoms): 293 to 753 s each on 60 vCPUs (AMD EPYC, Intel Xeon).", "HSE06 single point in our DFT code, 2 runs (2 atoms): 6 to 7 s each on 16 vCPUs (AMD EPYC).", "HSE06 single point in our DFT code, 5 runs (152 atoms): 160 to 267 s each on 32 vCPUs (AMD EPYC).", "r²SCAN relaxation in our DFT code, 5 runs (304 atoms): 370 to 1,026 s each on 32 vCPUs (AMD EPYC).", "r²SCAN single point in our DFT code, 5 runs (304 atoms): 423 to 678 s each on 32 vCPUs (AMD EPYC).", "r²SCAN band edges of a bulk crystal in our DFT code, 2 runs (4 atoms): 8 to 9 s each on 16 vCPUs (AMD EPYC).", "HSE06 band edges of a bulk crystal in our DFT code (4 atoms): 20 s on 16 vCPUs (AMD EPYC)."]}